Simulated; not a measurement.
{"formula": "ScZrPdIn", "space_group": "P4mm", "property": "relaxed structure and formation energy", "method": {"name": "r²SCAN", "program": "dft", "known_error": "On alloys and other crystals with few anions or none in our tests, it missed measured formation enthalpies by 0.05 eV per atom and volumes by 1.5% on average. Its competing phases and elements may have used any of our builds. Put on one zero, their energies agreed within 0.13 meV per atom in nine of ten, but about one magnetic run in fifty ended in another state."}, "notes": ["A learned potential took the relaxation's first steps, and DFT finished it. No distortion of lower symmetry was looked for, except any that an order of spins or orbitals brings, so the crystal may be unstable against one.", "The hull is built from a list of measured and predicted phases of these elements, in the same method. Most of those were relaxed by a learned potential and then loosely by DFT, which in a few left the potential's cell as it was.", "In our tests the cohesive energies of 22 transition metals missed by 0.4 eV per atom on average, and a compound carries its elements' errors in proportion.", "The states at the Fermi level are averaged over about 0.1 eV.", "Our list of phases has no other structure of this formula, so none was compared."], "structure": {"cell": {"a": 3.253, "c": 7.625}, "sites": [["Sc", "1a", 0, 0, 0], ["Zr", "1a", 0, 0, 0.4461], ["Pd", "1b", 0.5, 0.5, 0.2025], ["In", "1b", 0.5, 0.5, 0.7213]], "relaxed_in": "r²SCAN", "before_relaxation": {"source": "a calculated one from the Alexandria database", "space_group": "P4mm", "cell": {"a": 3.289, "c": 7.543}, "sites": [["Sc", "1a", 0, 0, 0], ["Zr", "1a", 0, 0, 0.4503], ["Pd", "1b", 0.5, 0.5, 0.2029], ["In", "1b", 0.5, 0.5, 0.7246]]}}, "values": {"formation_energy_eV_per_atom": -0.608, "energy_above_hull_meV_per_atom": 71, "cohesive_energy_eV_per_atom": 4.66, "band_gap_eV": 0.0, "states_at_fermi_level_per_eV_per_atom": 0.7, "unenhanced_sommerfeld_coefficient_mJ_per_K2_per_mol_of_atoms": 1.64, "density_g_per_cm3": 7.36, "volume_Å3_per_atom": 20.17, "magnetic_order": "none", "dimensions_of_bonding": 3, "is_polar": true, "nearest_neighbours_Å": {"Sc–Pd": 2.77, "Zr–Pd": 2.96, "Zr–In": 3.11}, "neighbours": {"Sc": "4 Pd at 2.77 Å, 4 In at 3.13 Å, 4 Sc at 3.25 Å and 1 Zr at 3.40 Å", "Zr": "4 Pd at 2.96 Å, 4 In at 3.11 Å, 4 Zr at 3.25 Å and 1 Sc at 3.40 Å", "Pd": "4 Sc at 2.77 Å, 4 Zr at 2.96 Å and 4 Pd at 3.25 Å", "In": "4 Zr at 3.11 Å, 4 Sc at 3.13 Å and 4 In at 3.25 Å"}, "shortest_distances_of_other_pairs_Å": {"Pd–In": 3.67}, "lowest_mixture_of_other_formulas": [{"formula": "Sc5Pd2In4", "space_group": "Pbam", "share_of_atoms": 0.297, "formation_energy_eV_per_atom": -0.746, "structure_is_by_analogy": true}, {"formula": "Zr5In3", "space_group": "I4/mcm", "share_of_atoms": 0.27, "formation_energy_eV_per_atom": -0.375, "structure_is_by_analogy": true}, {"formula": "ScPd", "space_group": "Pm-3m", "share_of_atoms": 0.23, "formation_energy_eV_per_atom": -0.908, "structure_is_from": "the Materials Project"}, {"formula": "Zr2Pd2In", "space_group": "P4_2/mnm", "share_of_atoms": 0.203, "formation_energy_eV_per_atom": -0.726, "structure_is_from": "the Materials Project"}], "energy_above_that_mixture_meV_per_atom": 71}, "notes_on_the_results": {"notes": ["The formation energy is relative to hcp Sc (ferromagnetic in r²SCAN, unlike the real metal; the moments lower that metal by about 40 meV per Sc atom), ω-Zr (lower in r²SCAN than its usual form), fcc Pd (ferromagnetic in r²SCAN, unlike the real metal; the moments lower that metal by about 10 meV per Pd atom) and tetragonal In.", "No lower state came from starting with parallel or opposed spins. The first, coarse run had moments, which died in the relaxation."]}, "run_times": {"relaxation_and_ground_state": ["The learned potential PET-MAD, first guess at the structure, which DFT may not use (4 atoms): 10 s on 4 vCPUs (Intel Xeon).", "r²SCAN single point, 11 runs: from 6 s (4 atoms, 384 k-points, light settings) to 29 s (8 atoms, 256 k-points, spin-polarised, light settings) on 4 vCPUs (AMD EPYC), summing to 2.4 min.", "r²SCAN relaxation, 2 runs (4 atoms, 486 k-points, spin-polarised, 5 steps): 20 to 26 s each on 4 vCPUs (AMD EPYC).", "r²SCAN relaxation (4 atoms, 2,700 k-points, 6 steps): 16 s on 16 vCPUs (AMD EPYC).", "r²SCAN single point with band energies (4 atoms, 576 k-points, bands at 228 k-points): 22 s on 4 vCPUs (AMD EPYC).", "Together these used 19 vCPU-minutes."]}}